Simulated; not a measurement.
{"formula": "CaMn2Si2", "space_group": "I4/mmm", "property": "plasma frequency and Fermi velocity", "method": {"name": "r²SCAN", "program": "The DFT code and BoltzTraP2 26.3.1", "known_error": "In our tests on 28 metals, its plasma frequencies missed the measured ones by 13% in the median and were mostly too high, most of all in the magnets Fe and FeSn, at 1.7 and 2.6 times the measured."}, "notes": ["BoltzTraP2 interpolated the bands from 1391 irreducible k-points. The sums over the Fermi surface are at 300 K, without spin–orbit coupling. The plasma frequency is Drude's, unscreened. All electrons are taken to have one mean free path λ, which isn't calculated. Correlations that make electrons heavier are left out.", "These are the figures of the magnetic order that is given, and can change much with that order.", "The remaining notes are on the crystal's structure and ground state.", "r²SCAN can give a metal moments that are too large, or that the real one lacks, and can choose the wrong order.", "r²SCAN's large moments on Mn made several metals' volumes over 5% too large in our tests."], "values": {"plasma_frequency_eV": 1.74, "rms_fermi_velocity_1e5_m_per_s": 2.51, "resistivity_times_mean_free_path_1e-16_ohm_m2": 42.4, "lowest_plasma_frequency_eV": 1.73, "highest_plasma_frequency_eV": 1.78, "resistivity_times_mean_free_path_along_best_axis_1e-16_ohm_m2": 40.3, "resistivity_times_mean_free_path_along_worst_axis_1e-16_ohm_m2": 43.5}, "structure": {"cell": {"a": 4.104, "c": 10.438}, "sites": [["Ca", "2a", 0, 0, 0], ["Mn", "4d", 0, 0.5, 0.25], ["Si", "4e", 0, 0, 0.384]], "relaxed_in": "r²SCAN", "starting_structure": "a calculated one from the Open Quantum Materials Database"}, "ground_state": {"method": "r²SCAN", "program": "dft", "energy_above_hull_meV_per_atom": 0, "magnetic_order": "antiferromagnetic"}, "notes_on_the_results": {"notes": ["The plasma frequency is 1.73 eV in the ab plane and 1.78 along c, with a root mean square of 1.74. On their own k-mesh, these sums have 0.32 states per eV and atom at the Fermi level.", "The resistivity times λ is 43.5 × 10⁻¹⁶ Ω m² in the ab plane and 40.3 along c, with a harmonic mean of 42.4."]}, "run_times": {"this_property": ["r²SCAN single point with band energies (5 atoms, 972 k-points, bands at 89 k-points, spin-polarised): 26 s on 4 vCPUs (AMD EPYC).", "r²SCAN single point with band energies, 6 runs (5 atoms, 972 k-points, spin-polarised): from 13 s (bands at 210 k-points) to 62 s (bands at 1,391 k-points) on 16 vCPUs (AMD EPYC), summing to 2.6 min.", "BoltzTraP2, band interpolation and Boltzmann transport, 4 runs (5 atoms, 8 bands): from 4 s (89 irreducible k-points) to 15 s (1,391 irreducible k-points) on 4 vCPUs (AMD EPYC), summing to 29 s.", "Together these used 46 vCPU-minutes."]}}